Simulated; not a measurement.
{"formula": "Zr3Te4S2", "space_group": "P3m1", "property": "Bader charges", "method": {"name": "r²SCAN+rVV10, with Bader's analysis of the density", "program": "our DFT code", "known_error": "In our tests on over 100 crystals, our DFT code's and VASP's mean charges of an element differed by 0.01 e in the median, and by about 0.3 e at most, in perchlorates, where our DFT code's match a calculation with all the electrons."}, "notes": ["Sites are numbered by element in the order of the structure's list, and are given only where an element's atoms differ by 0.05 e or more.", "A Bader charge is not an oxidation state: in a salt it's usually smaller, and in an alloy it also counts how the atoms share the space.", "Our own script averages the atoms' charges, and gives any maximum of the density on a bond between two like atoms of a non-metal or metalloid to those atoms.", "Electrons between the atoms, as in an electride, count as an atom's unless the density has a maximum there.", "The values leave out spin–orbit coupling."], "caution": "The crystal's structure or ground state is in some doubt; see the notes after the results.", "values": {"mean_charges_e": {"Zr": 1.89, "Te": -0.84, "S": -1.16}, "charges_of_unlike_sites_e": {"Zr1": 1.97, "Zr2": 1.72, "Zr3": 1.97}, "mean_basin_volumes_Å3": {"Zr": 14.2, "Te": 38.0, "S": 29.9}}, "structure": {"cell": {"a": 3.878, "c": 19.511}, "sites": [["Zr", "1a", 0, 0, 0], ["Zr", "1a", 0, 0, 0.3197], ["Zr", "1a", 0, 0, 0.6762], ["Te", "1b", "1/3", "2/3", 0.2262], ["Te", "1b", "1/3", "2/3", 0.58], ["Te", "1b", "1/3", "2/3", 0.9038], ["Te", "1c", "2/3", "1/3", 0.413], ["S", "1c", "2/3", "1/3", 0.0648], ["S", "1c", "2/3", "1/3", 0.7409]], "relaxed_in": "r²SCAN+rVV10", "starting_structure": "a calculated one, made by putting other elements into a structure from the Materials Project or the Crystallography Open Database and relaxing it with the learned potential PET-OMat"}, "ground_state": {"method": "r²SCAN+rVV10", "program": "our DFT code", "energy_above_hull_meV_per_atom": 13, "magnetic_order": "none"}, "notes_on_the_results": {"notes": ["The remaining notes are on the crystal's structure and ground state.", "The crystal's relaxation moved far from the starting structure."]}, "run_times": {"this_property": ["Our DFT code, r²SCAN+rVV10 single point with Bader charges (9 atoms, 441 k-points): 20 s on 16 vCPUs (AMD EPYC)."]}}